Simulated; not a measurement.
{"formula": "NiRu5Ga6", "space_group": "Immm", "property": "orbital make-up of the electronic states", "method": {"name": "r²SCAN, with Löwdin's projections of the states", "program": "our DFT code", "known_error": "In our tests on 61 crystals, our DFT code and VASP agreed within 0.05 eV on a centre and 1 point on a share nine times in ten, but another choice of orbitals often changes a share by 10 to 60% of itself, and typically moves a centre by 0.1 eV, or by 0.3 for an early metal's d and 0.7 for a metal's p."}, "notes": ["Our DFT code projects the states on free atoms' orbitals, made orthogonal by Löwdin's method, and our own script averages over energy, so counts and shares are approximate.", "A shell's centre is the mean energy of the middle 80% of its filled states, over all its element's atoms, and its marks are the means around their 10% and 90% points. Its count includes its share of the bonds, so a formally empty shell has one too.", "Energies are from the Fermi level, and states are counted down to −12 eV, or −17 for Ga 4s and Ga 4p. A shell may have gaps between its marks, so its centre is a mean and needn't be a level. Weight in a distant band can pull a mark far out, and the centre too.", "Densities of states are of both spins, and are converged to about 5%, except beside narrow peaks and in dips. Those at the Fermi level are averaged over about 0.1 eV, so beside a steep edge they take in its tail.", "The rest of the states lies in shells that aren't named, such as most elements' outer s, or in no orbital, as between the atoms. Most metals' empty p shells aren't projected on, so their neighbours' counts and shares take in part of that weight."], "structure": {"cell": {"a": 4.208, "b": 5.989, "c": 12.643}, "sites": [["Ni", "2a", 0, 0, 0], ["Ru", "2d", 0.5, 0, 0.5], ["Ru", "4i", 0, 0, 0.3308], ["Ru", "4j", 0.5, 0, 0.1574], ["Ga", "4h", 0, 0.2436, 0.5], ["Ga", "8l", 0, 0.2521, 0.1675]], "relaxed_in": "r²SCAN", "starting_structure": "a calculated one from the Alexandria database"}, "values": {"filled_shells": {"Ni 3d": {"electrons_per_atom": 8.9, "centre_eV": -1.73, "lower_mark_eV": -3.3, "upper_mark_eV": -0.8}, "Ru 4d": {"electrons_per_atom": 7.5, "centre_eV": -2.07, "lower_mark_eV": -5.0, "upper_mark_eV": -0.4}, "Ga 4s": {"electrons_per_atom": 1.0, "centre_eV": -7.48, "lower_mark_eV": -9.7, "upper_mark_eV": -4.7}, "Ga 4p": {"electrons_per_atom": 2.0, "centre_eV": -4.07, "lower_mark_eV": -8.2, "upper_mark_eV": -1.2}}, "states_at_the_fermi_level_per_eV_per_atom": 0.49, "mean_states_per_eV_per_atom_in_ranges_from_the_fermi_level": {"−1.5 to 0 eV": 1.19, "−0.3 to 0 eV": 0.92, "0 to 0.3 eV": 0.33, "0 to 1.5 eV": 0.25}, "shares_at_the_fermi_level_percent": {"Ru 4d": 77, "Ga 4p": 11, "Ni 3d": 7, "Ga 4s": 1, "the rest": 4}, "states_at_the_fermi_level_per_eV_per_atom_of_its_element": {"Ni 3d": 0.43, "Ru 4d": 0.89, "Ga 4s": 0.007, "Ga 4p": 0.11}}, "ground_state": {"method": "r²SCAN", "program": "our DFT code", "energy_above_hull_meV_per_atom": 5, "magnetic_order": "none"}, "notes_on_the_results": {"notes": ["Within 1.5 eV of the Fermi level the density of states, per eV and atom and averaged over about 0.1 eV, is highest (1.52) at −1.00 eV. It stays above half of that from −2.12 to −0.08 eV, which reaches beyond those 1.5 eV. Within 1.5 eV of the Fermi level it is lowest (0.15) at +1.05 eV."]}, "run_times": {"this_property": ["Our DFT code, r²SCAN single point with density of states (12 atoms, 9×9×9 k-mesh, 17×17×17 k-mesh for the density of states): 65 s on 16 vCPUs (AMD EPYC)."]}}